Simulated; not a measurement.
{"formula": "La2Fe3CoSi4", "space_group": "P-4m2", "property": "magnetocrystalline anisotropy and orbital moments", "method": {"name": "r²SCAN with spin–orbit coupling, in the projected form, by second variation, summed by tetrahedra, without the spins' canting", "program": "dft", "known_error": "On 20 ferromagnetic metals in our tests, given their measured structures and orders, it had the measured easy direction for 16 and the anisotropy constant within a factor of two for 10, but another order can reverse its sign. r²SCAN has no unique form for spins that can tilt. On 60 random magnets with small cells, in the DFT code but with smearing, older PAW data and coarser k-meshes, the spin–orbit part in its multicollinear form, which we trust less, differed from the projected form's by a median of 21%, and had the other sign for 6."}, "notes": ["These values belong to the calculated collinear order, which may well not be the real one, and another order would have others.", "The anisotropy is for 0 K, and includes the dipolar energy. We haven't tested the orbital moments against measurements.", "The remaining notes are on the crystal's structure and ground state.", "r²SCAN puts the magnetic metals Cr, Fe and Co too low in energy beside many of their compounds, so one that has been made can seem unstable, most of all where that element is among its competing phases.", "r²SCAN can give a metal moments that are too large, or that the real one lacks, and can choose the wrong order."], "caution": "Some of these results are doubtful; see the notes after them.", "structure": {"cell": {"a": 4.094, "c": 10.074}, "sites": [["La", "2g", 0, 0.5, 0.2527], ["Fe", "1a", 0, 0, 0], ["Fe", "1b", 0.5, 0.5, 0], ["Fe", "1c", 0.5, 0.5, 0.5], ["Co", "1d", 0, 0, 0.5], ["Si", "2g", 0, 0.5, 0.6109], ["Si", "2g", 0, 0.5, 0.8792]], "relaxed_in": "r²SCAN", "starting_structure": "a guess, made by putting other elements into another crystal's structure, and relaxing or resizing it with learned potentials"}, "values": {"anisotropy_constant_MJ_per_m3": 0.12, "anisotropy_energy_meV_per_magnetic_atom": 0.032, "easy_axis": "[1 0.95 0]", "hard_axis": "c", "direction_is_clear_of_the_k_point_error": true, "orbital_moments_μB": {"spins along [1 0.95 0]": {"Fe1": 0.062, "Fe2": 0.061, "Fe3": 0.071, "Co": 0.069}, "spins along [−0.95 1 0]": {"Fe1": 0.072, "Fe2": 0.071, "Fe3": 0.059, "Co": 0.064}}}, "ground_state": {"method": "r²SCAN", "program": "dft", "energy_above_hull_meV_per_atom": 38, "magnetic_order": "antiferromagnetic"}, "notes_on_the_results": {"notes": ["In the calculated order, spins are opposed in half of the Co–Fe3 pairs at 2.89 Å and in half of the Fe1–Fe2 pairs at 2.89 Å. An element's sites are numbered as they come in the structure. The real crystal's pattern can be another.", "Spin–orbit coupling is added to the collinear state by second variation. In r²SCAN the spin moments within atomic spheres are Fe1 ±2.46, Fe2 ±2.42, Fe3 ±2.01, Co ±1.20 μB. The magnetic atoms are taken to be those of Fe1, Fe2, Fe3 and Co.", "The easiest direction is [1 0.95 0]. Spins along [−0.95 1 0] cost 0.0320 meV per magnetic atom more, and along c, the hardest, 0.0735. The barrier between the first two is K = 0.121 MJ/m³, to within about 0.010 from the k-points and how they are summed. The order has less symmetry than the crystal, and these directions are for one of its domains.", "In meV per magnetic atom, the energy along [−0.95 1 0] less that along [1 0.95 0] is made of −0.015 from spin–orbit coupling in second variation with smearing, +0.002 from removing the smearing and +0.044 from the dipolar fields between the atoms (without a sample's shape). Half the change in each element's spin–orbit energy is La −0.007, Fe −0.031, Co +0.026, Si −0.002. That splits what two elements cause together equally between them, and would add up to the first part if second order were exact.", "Orbital moments are means over a site's atoms, projected on orthogonalised (Löwdin) atomic orbitals, in second variation, and positive where parallel to the atom's spin.", "The elements' parts nearly cancel, so second variation may be far off a self-consistent result.", "The dipolar part is summed over the spin density of the run without spin–orbit coupling. It leaves out each atom's field on itself, taking an atom to be all the points that lie nearest to it. With touching spheres as the atoms, it would be +0.041 meV per magnetic atom, in place of +0.044.", "In its projected form, r²SCAN sees the spin density only along the direction that is being tested, so a tilt of the spins away from that direction has no exchange field. Symmetry lets the spins cant when they lie along some of these directions. The projected form leaves out the energy of that canting, which can exceed the whole anisotropy, and reverse its sign.", "The finest k-mesh has 1,080 points. The directions' energies are summed on it by tetrahedra, which have no smearing but converge more slowly with the k-mesh. The density, the spin and orbital moments and the elements' shares have a Gaussian smearing of 0.1 eV. The PAW data and the cutoff, of 561 eV, are the defaults of the DFT code.", "The remaining notes are on the crystal's structure and ground state.", "In its magnetic order, a distortion strains the crystal by up to 1.0%, which is averaged out in the structure that is given."]}, "run_times": {"this_property": ["r²SCAN single point (20 atoms, 135 k-points, spin-polarised): 88 s on 8 vCPUs (Intel Xeon).", "NumPy and SciPy, dipolar sum over the spin density: 11 s on 8 vCPUs (Intel Xeon).", "r²SCAN single point with force-theorem magnetic anisotropy, continued from the converged state (20 atoms, 135 k-points, 1,080-point k-mesh for the non-self-consistent bands, spin-polarised): 32 min on 8 vCPUs (Intel Xeon).", "Together these used 4.5 vCPU-hours."]}}